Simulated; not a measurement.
{"formula": "Pt4Cu5Ag", "space_group": "Pmmm", "property": "plasma frequency and Fermi velocity", "method": {"name": "r²SCAN", "program": "The DFT code and BoltzTraP2 26.3.1", "known_error": "In our tests on 28 metals, its plasma frequencies missed the measured ones by 13% in the median and were mostly too high, most of all in the magnets Fe and FeSn, at 1.7 and 2.6 times the measured."}, "notes": ["BoltzTraP2 interpolated the bands from 1784 irreducible k-points. The sums over the Fermi surface are at 300 K, without spin–orbit coupling. The plasma frequency is Drude's, unscreened. All electrons are taken to have one mean free path λ, which isn't calculated. Correlations that make electrons heavier are left out."], "structure": {"cell": {"a": 2.76, "b": 3.565, "c": 13.876}, "sites": [["Pt", "2q", 0, 0, 0.0985], ["Pt", "2q", 0, 0, 0.2971], ["Cu", "1f", 0.5, 0.5, 0], ["Cu", "2t", 0.5, 0.5, 0.1973], ["Cu", "2t", 0.5, 0.5, 0.3917], ["Ag", "1c", 0, 0, 0.5]], "relaxed_in": "r²SCAN", "starting_structure": "a calculated one from the Alexandria database"}, "values": {"plasma_frequency_eV": 5.9, "rms_fermi_velocity_1e5_m_per_s": 5.98, "resistivity_times_mean_free_path_1e-16_ohm_m2": 9.46, "lowest_plasma_frequency_eV": 5.14, "highest_plasma_frequency_eV": 6.76, "resistivity_times_mean_free_path_along_best_axis_1e-16_ohm_m2": 6.47, "resistivity_times_mean_free_path_along_worst_axis_1e-16_ohm_m2": 14.1}, "ground_state": {"method": "r²SCAN", "program": "dft", "energy_above_hull_meV_per_atom": 44, "magnetic_order": "none"}, "notes_on_the_results": {"notes": ["The plasma frequency is 6.76 eV along a, 5.69 along b and 5.14 along c, with a root mean square of 5.90. On their own k-mesh, these sums have 0.51 states per eV and atom at the Fermi level.", "The resistivity times λ is 6.47 × 10⁻¹⁶ Ω m² along a, 10.9 along b and 14.1 along c, with a harmonic mean of 9.46."]}, "run_times": {"this_property": ["r²SCAN single point with band energies, 9 runs (10 atoms, 320 k-points): from 13 s (bands at 119 k-points) to 24 s (bands at 320 k-points) on 16 vCPUs (AMD EPYC), summing to 2.9 min.", "BoltzTraP2, band interpolation and Boltzmann transport, 4 runs (10 atoms, 15 bands): from 17 s (280 irreducible k-points) to 32 s (1,784 irreducible k-points) on 4 vCPUs (Intel Xeon), summing to 88 s.", "Together these used 51 vCPU-minutes."]}}